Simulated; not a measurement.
{"formula": "Hf2SnC", "space_group": "R3m", "property": "relaxed structure and formation energy", "method": {"name": "r²SCAN", "program": "dft", "known_error": "On alloys and other crystals with few anions or none in our tests, it missed measured formation enthalpies by 0.05 eV per atom and volumes by 1.5% on average. Its competing phases and elements may have used any of our builds. Put on one zero, their energies agreed within 0.13 meV per atom in nine of ten, but about one magnetic run in fifty ended in another state."}, "notes": ["A learned potential took the relaxation's first steps, and DFT finished it. No distortion of lower symmetry was looked for, except any that an order of spins or orbitals brings, so the crystal may be unstable against one.", "The values with spin–orbit coupling rest on a further run, with no atom moved. All the others leave it out.", "The hull is built from a list of measured and predicted phases of these elements, in the same method. Most of those were relaxed by a learned potential and then loosely by DFT, which in a few left the potential's cell as it was.", "In our tests the cohesive energies of 22 transition metals missed by 0.4 eV per atom on average, and a compound carries its elements' errors in proportion.", "The states at the Fermi level are averaged over about 0.1 eV.", "A label such as Hf1 counts that element's sites, in the structure's order.", "r²SCAN puts grey tin, the reference for Sn, about 0.1 eV per atom too far below white tin, the metal (against the real difference in Mehl et al., arXiv:2010.07168). So a metal's formation energy can be about 0.1 eV too high for each Sn atom, as our fit to measured intermetallics also finds, with a wide scatter. That changes its energy above the hull only where elemental Sn is a competing phase."], "structure": {"cell": {"a": 3.318, "c": 21.847}, "sites": [["Hf", "3a", 0, 0, 0], ["Hf", "3a", 0, 0, 0.2206], ["Sn", "3a", 0, 0, 0.4429], ["C", "3a", 0, 0, 0.6113]], "relaxed_in": "r²SCAN", "before_relaxation": {"source": "a calculated one from the Alexandria database", "space_group": "R3m", "cell": {"a": 3.319, "c": 22.095}, "sites": [["Hf", "3a", 0, 0, 0], ["Hf", "3a", 0, 0, 0.2212], ["Sn", "3a", 0, 0, 0.4432], ["C", "3a", 0, 0, 0.6114]]}}, "values": {"formation_energy_eV_per_atom": -0.814, "energy_above_hull_meV_per_atom": 18, "cohesive_energy_eV_per_atom": 6.71, "band_gap_eV": 0.0, "states_at_fermi_level_per_eV_per_atom": 0.32, "unenhanced_sommerfeld_coefficient_mJ_per_K2_per_mol_of_atoms": 0.76, "density_g_per_cm3": 11.67, "volume_Å3_per_atom": 17.35, "magnetic_order": "none", "formation_energy_with_spin_orbit_eV_per_atom": -0.815, "band_gap_with_spin_orbit_eV": 0.0, "states_at_fermi_level_with_spin_orbit_per_eV_per_atom": 0.33, "dimensions_of_bonding": 3, "is_polar": true, "nearest_neighbours_Å": {"Hf–C": 2.27, "Hf–Sn": 3.07}, "neighbours": {"Hf1": "3 C at 2.27 Å, 3 Sn at 3.07 Å and 9 Hf (3 at 3.12 and 6 at 3.32 Å)", "Hf2": "3 C at 2.29 Å, 3 Sn at 3.09 Å and 9 Hf (3 at 3.12 and 6 at 3.32 Å)", "Sn": "6 Hf (3 at 3.07 and 3 at 3.09 Å) and 6 Sn at 3.32 Å", "C": "6 Hf (3 at 2.27 and 3 at 2.29 Å) [CHf₆ octahedron, angles 86 to 94°]"}, "lowest_mixture_of_other_formulas": [{"formula": "Hf3SnC2", "space_group": "P6_3/mmc", "share_of_atoms": 0.75, "formation_energy_eV_per_atom": -0.948, "structure_is_by_analogy": true}, {"formula": "Hf5Sn4", "space_group": "P6_3/mcm", "share_of_atoms": 0.188, "formation_energy_eV_per_atom": -0.436, "structure_is_from": "the Materials Project"}, {"formula": "HfSn2", "space_group": "P6_222", "share_of_atoms": 0.062, "formation_energy_eV_per_atom": -0.264, "structure_is_from": "the Materials Project"}], "energy_above_that_mixture_meV_per_atom": -5}, "measured": ["Measured on Hf2SnC (P63/mmc): density 11.8 g/cm³ (theoretical density from lattice parameters).", "Measured on Hf2SnC (P63/mmc): density 11.8 g/cm³."], "notes_on_the_results": {"notes": ["Through its 3 C, each Hf shares edges with 3 Hf, and corners with 9 Hf (Hf–C–Hf 93 to 179°). That count leaves out Sn.", "The formation energy is relative to hcp Hf, grey Sn and graphite.", "The crystal lies 18 meV per atom above another structure of this formula, one from the Materials Project in space group P6_3/mmc. That structure has a formation energy of −0.833 eV per atom and 17.3 Å³ per atom, and is listed with 8 atoms in its primitive cell. On its own mesh of k-points, that structure's gap is zero in r²SCAN. The Materials Project or the COD lists a sample in that space group.", "No lower state came from starting with parallel spins."]}, "run_times": {"relaxation_and_ground_state": ["The learned potential PET-MAD, first guess at the structure, which DFT may not use (4 atoms): 12 s on 4 vCPUs (Intel Xeon).", "r²SCAN single point, 4 runs (4 atoms): from 9 s (196 k-points, spin-polarised) to 33 s (578 k-points, spin-polarised, light settings) on 4 vCPUs, summing to 93 s.", "r²SCAN relaxation (4 atoms, 675 k-points, 5 steps): 16 s on 4 vCPUs (AMD EPYC).", "r²SCAN relaxation (4 atoms, 3,200 k-points, 6 steps): 19 s on 16 vCPUs (AMD EPYC).", "r²SCAN single point with band energies (4 atoms, 722 k-points, bands at 319 k-points): 16 s on 4 vCPUs (AMD EPYC).", "r²SCAN single point with density of states (4 atoms, 2,700 k-points): 77 s on 4 vCPUs (Intel Xeon).", "r²SCAN+SOC single point with density of states (4 atoms, 2,700 k-points): 29 s on 16 vCPUs (AMD EPYC).", "Together these used 27 vCPU-minutes."]}}